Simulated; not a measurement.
{"step": "MoOI2* → MoOI* + I*", "face": "Mo(111)", "about": "Part of a network of reactions for the thermal atomic layer deposition of Mo on itself. The slab was cut from the crystal at rev-vdW-DF2's lattice (a = 3.149 Å), and is 9.7 Å thick, with its lowest 50% of atoms held. In rev-vdW-DF2 its surface energy is 8% above that of the lowest face that was tried, (110). In rev-vdW-DF2's tests of this slab with Cl, CO and an adatom, a finer k-mesh than the energies' moved an energy of adsorption by up to 0.03 eV (1.5%), a wider cell (where the site was the same) by 0.010 eV (0.6%), and more held layers by 0.06 eV (3.7%), where the percentages are of those energies' mean size.", "method": "Plane-wave PAW DFT in our DFT code. rev-vdW-DF2 made the structures and vibrations, from starts that learned potentials proposed, and r²SCAN+rVV10, optB88-vdW and RPBE are single points on those structures. optB88-vdW is close kin to rev-vdW-DF2, so their agreement shows little, and RPBE has no dispersion, so it binds large fragments too weakly. A star marks what is adsorbed. Each fragment is alone in its cell on a clean face, where a film that grows is crowded and rough. Energies are electronic, with no zero-point energy unless they say so. The slab is Mo84, with its lowest 42 atoms held, in a cell of 1.20 nm² by 25 Å, with a dipole correction. Its k-mesh is 2×2 shifted for structures and 3×3 shifted for energies, which are extrapolated from a Gaussian smearing of 0.2 eV. Each energy had a search for lower electronic states. rev-vdW-DF2's also tested for a magnet, and the other methods have spin only where it found one. Wavenumbers are with the slab held still, so by the reduced mass the stretch of a bond to one of its atoms is too low, by up to about half where that atom is much the lighter. Reactants and products are each at their lowest found, and apart, from runs that aren't among those timed here. Atoms count as bonded within 1.22 times the sum of their covalent radii plus 0.1 Å, and hollows of different stacking aren't told apart.", "search": "The learned potential PET-MAD began 18 scans and 40 guesses with the bonds half made, and refined the lowest, which it also tried at 24 other places. Another learned potential climbed from 32 copies of the lowest tops. DFT tried 2 of the lowest paths, and a lower one may exist. Moves between sites and conformers are taken to be faster than the step. One calculator jumped between all these structures, which is the likely cause of any warning on its trajectory's energy.", "known_errors": ["Against 15 barriers of small molecules on Ru, Rh, Ir and NiAl, derived from measurements (three are those of functionals that match molecular beams, one of them RPBE), the mean absolute error was 0.41 eV (46% of the mean size) in rev-vdW-DF2, 0.50 (55%) in r²SCAN+rVV10, 0.35 (39%) in optB88-vdW and 0.16 (18%) in RPBE. On average rev-vdW-DF2 put the 7 from the gas 0.56 eV (77%) too low, the 5 splittings on the surface 0.29 eV (31%) too low and the 3 recombinations 0.28 eV (22%) too high. In rev-vdW-DF2, 29 differences between them of over 0.2 eV (0.87 on average) were 58% off, and 86% had the right sign. So rev-vdW-DF2 missed our pass mark (0.2 eV and 25%, with differences under 50% off and 85% right in sign). RPBE met it. Trends between faces are barely tested. No measured case had a halogen, a precursor or a large ligand, or was on Mo or a silicide.", "In all 26 whole reactions that were checked against tabulated enthalpies (of metal halides, carbonyls and RuO₄), all four methods put the way from the gaseous precursor to the film too far uphill, by a mean 1.6 to 1.9 eV a molecule (47% to 57% of the mean size). Their spread doesn't show this error, and how it's shared among the steps is unknown.", "A random 162 steps were searched again on PET-MAD alone, about three times as hard and from another seed. In rev-vdW-DF2 its top was over 0.1 eV lower (about 14% of a typical barrier) in 24, and that much higher in 11. Only 10 of the lower ones were converged saddles that lead to the products, and those were at most 0.5 eV lower.", "As a test of the program alone, VASP made r²SCAN+rVV10 single points on the same structures for 1099 steps of smaller fragments without spin. Its barriers differed from our DFT code's by a mean 0.004 eV (0.6% of their mean size), and by at most 0.03."], "outcome": "The top is a saddle that was converged on DFT's forces, with a negative curvature along its mode. DFT relaxations from its two sides gave the structures before and after it. Those could stop at 0.05 eV/Å, so either may be a shelf and no true minimum. The Mo–I distance is already 3.59 Å in the minimum before this saddle, as such a bond is stretched in the reactant too.", "top_above_the_reactants_eV": {"rev-vdW-DF2": 0.12, "r²SCAN+rVV10": 0.2, "optB88-vdW": 0.12, "RPBE": 0.0, "range": "0.20 eV, 182% of their mean size (0.08 eV without RPBE)"}, "reaction_energy_eV": {"rev-vdW-DF2": -0.19, "r²SCAN+rVV10": -0.2, "optB88-vdW": -0.2, "RPBE": -0.42, "range": "0.23 eV, 91% of their mean size (0.01 eV without RPBE)", "signs": "agree"}, "rates": {"about": "By transition-state theory, at kT/h over the highest in free energy of the top and the two sides, with no tunnelling, diffusion or count of equivalent paths. Where two fragments meet, a constant is per site, and is to be multiplied by both coverages. The adsorbate's atoms vibrate harmonically on a rigid slab, with imaginary modes and those under 50 cm⁻¹ raised to that, which understates the entropy of what is loosely bound.", "°C": [200, 300, 400], "forward": {"rev-vdW-DF2_zero_point_change_to_the_top_eV": -0.01, "rev-vdW-DF2_prefactor_over_the_top_at_300_°C_per_s": "2.5e+12", "log10_rate_constant_per_s": {"rev-vdW-DF2": [11.1, 11.4, 11.5], "r²SCAN+rVV10": [10.3, 10.7, 11.0], "optB88-vdW": [11.2, 11.4, 11.6], "RPBE": [12.4, 12.4, 12.4], "range": [2.1, 1.7, 1.4], "range_without_RPBE": [0.9, 0.7, 0.6]}}, "backward": {"rev-vdW-DF2_zero_point_change_to_the_top_eV": 0.0, "rev-vdW-DF2_prefactor_over_the_top_at_300_°C_per_s": "1.4e+12", "log10_rate_constant_per_s": {"rev-vdW-DF2": [8.9, 9.5, 9.9], "r²SCAN+rVV10": [8.0, 8.7, 9.2], "optB88-vdW": [8.7, 9.3, 9.8], "RPBE": [7.7, 8.5, 9.0], "range": [1.2, 1.0, 0.9], "range_without_RPBE": [0.9, 0.8, 0.7]}}}, "in_rev-vdW-DF2": {"apart": {"MoOI2*": "Mo to 7 Mo; I to 3 Mo (×2); O to 2 Mo", "MoOI*": "Mo to 7 Mo; I to 3 Mo; O to 1 Mo", "I*": "I to 3 Mo"}, "along_the_path": {"before": {"eV_against_the_top_on_the_structures_mesh": -0.16, "parting_Mo1–I2_Å": 3.59, "bonded": "Mo to 7 Mo; I to 3 Mo (×2); O to 1 Mo"}, "top": {"eV_against_the_top_on_the_structures_mesh": 0.0, "parting_Mo1–I2_Å": 4.25, "bonded": "Mo to 7 Mo; I to 3 Mo (×2); O to 1 Mo"}, "after": {"eV_against_the_top_on_the_structures_mesh": -0.02, "parting_Mo1–I2_Å": 4.5, "bonded": "Mo to 7 Mo; I to 4 Mo; I to 3 Mo; O to 1 Mo"}}, "at_the_top": {"bonds_to_the_slab_Å": {"Mo1–Mo(s)": [2.51, 2.71, 2.72, 2.74, 3.04, 3.05, 3.12], "I2–Mo(s)": [2.94, 2.94, 3.33], "I3–Mo(s)": [2.85, 2.94, 3.33], "O4–Mo(s)": [1.93]}, "own_bonds_Å": {"Mo1–I3": 2.93, "Mo1–O4": 1.93}, "bader_charge_e": -1.33, "bader_charges_e": {"Mo1": 0.51, "I2": -0.42, "I3": -0.42, "O4": -1.0}, "work_function_eV": {"clean": 4.27, "with_it": 4.41}, "d_band_centre_of_the_bonded_atoms_when_clean_eV": -0.15, "largest_move_of_a_slab_atom_Å": 0.18, "wavenumbers_cm-1": "32i 44 56 72 82 107 113 149 167 178 377 611", "structure_Å": "Mo1 0.00 0.00 0.96; I2 -4.00 -1.16 1.83; I3 0.32 -2.67 2.12; O4 -0.56 1.60 1.89; Mo(s) -0.01 -0.01 -1.55; Mo(s) 1.69 1.92 -0.69; Mo(s) -2.53 0.47 -0.68; Mo(s) 0.86 -2.51 -0.68; Mo(s) -1.73 -1.97 0.13; Mo(s) -0.84 2.45 0.18; Mo(s) 2.53 -0.48 0.08; Mo(s) -5.04 0.92 0.03; Mo(s) 1.68 -4.91 0.07"}}, "doubts": ["Some of these results are doubtful; see the notes after them."], "notes_on_the_results": {"doubts": ["MoOI2* is 0.10 eV higher in rev-vdW-DF2 in the lowest pose found with no bond past the usual limit."]}, "run_times": ["a search for a fragment's poses with the learned potential PET-MAD (88 atoms): 334 s on 16 vCPUs (AMD EPYC).", "a search for a step's saddles with the learned potential PET-MAD (88 atoms): 613 s on 16 vCPUs (Intel Xeon).", "rev-vdW-DF2 search for a saddle and its ends in our DFT code, with the learned potential PET-MAD choosing the steps, 4 runs (88 atoms): 324 to 1,295 s each on 16 vCPUs (AMD EPYC, Intel Xeon).", "rev-vdW-DF2 relaxation of a slab in our DFT code (84 atoms): 71 s on 16 vCPUs (Intel Xeon).", "rev-vdW-DF2 single point on a slab in our DFT code, with a search for lower electronic states, 3 runs (84 to 88 atoms): 55 to 1,727 s each on 16 vCPUs (AMD EPYC, Intel Xeon).", "r²SCAN+rVV10 single point on a slab in our DFT code, with a search for lower electronic states, 2 runs (84 to 88 atoms): 183 to 699 s each on 16 vCPUs (AMD EPYC, Intel Xeon).", "optB88-vdW single point on a slab in our DFT code, with a search for lower electronic states, 2 runs (84 to 88 atoms): 81 to 165 s each on 16 vCPUs (Intel Xeon).", "RPBE single point on a slab in our DFT code, with a search for lower electronic states, 2 runs (84 to 88 atoms): 80 to 168 s each on 16 vCPUs (AMD EPYC, Intel Xeon).", "searches for saddles and their ends with a learned potential, and not DFT (88 atoms): 19 s on one shared H100.", "rev-vdW-DF2 force constants of an adsorbate by finite differences in our DFT code (88 atoms): 1,526 s on 16 vCPUs (Intel Xeon)."]}